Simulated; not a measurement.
{"title": "B in place of Al, by its depth in AlN(000-1)-2×2 with Al adatoms", "sort": "surface segregation", "process": "epitaxy on AlN from the vapour, or its doping, pretreatment or contamination", "equation": "B (deep) + Al (shallow) → B (shallow) + Al (deep)", "surface": "AlN(000-1)-2×2 with Al adatoms: the face that ends in N, with one adatom over a hollow and one rest atom in each 2×2 unit. It is clean.", "series": [{"series": "surface segregation, as the dopant changes (its sublattice: cation sites; crystal: AlN; face: (000-1)-2×2 with metal adatoms; cover: none)", "what_changes": "the dopant", "here": "B"}, {"series": "surface segregation, as the crystal changes (dopant: B; its sublattice: cation sites; face: (000-1)-2×2 with metal adatoms; cover: none)", "what_changes": "the crystal", "here": "AlN"}, {"series": "surface segregation, as the face changes (dopant: B; its sublattice: cation sites; crystal: AlN; cover: none)", "what_changes": "the face", "here": "(000-1)-2×2 with metal adatoms"}], "method": {"slab": "The slab has 10 atomic layers, and was built at the bulk's r²SCAN+rVV10 lattice constants. Its lowest two layers are held, as is the underside's ending of H on three dangling bonds in four and NH₃ on the fourth. The top's reconstruction and cover were chosen, and weren't tested against others. The dopant was relaxed from the lattice's sites. No other form, such as an interstitial, was searched for. For this record DFT relaxed all but the 45 held atoms of the slab's 144 (Al₆₂BN₆₃H₁₈), in a periodic cell of 10.75 by 10.75 Å at 120° (1.00 nm²) that is 27.5 Å high.", "dft": "Plane-wave PAW DFT in our DFT code, with a cutoff of 510 eV (around which the plane waves fade out), a 2×2 mesh of k-points shifted from Γ by 0.5 and 0.5 of a step, Gaussian smearing of 0.02 eV and a dipole correction. Structures were converged on r²SCAN+rVV10's own forces, to 0.03 eV/Å unless a doubt says otherwise, by our optimiser, in which a learned potential only chooses the next point. Each energy is then a single point with a search for lower electronic states, magnetic ones included. The values in HSE06-D3(BJ), rev-vdW-DF2, RPBE and ωB97M-V are such single points on r²SCAN+rVV10's structures, and not those methods' own minima or saddles. RPBE has no dispersion term, so can put a state that dispersion binds, as it does a large adsorbed molecule, far too high.", "search": "Each slab was relaxed by DFT from the built lattice, with no search for rebuilt forms, so a lower form may exist."}, "known_errors": ["This sort of step missed our check against measurements. Against 6 measured segregation enthalpies on Si(001) and Ge(001), r²SCAN+rVV10 was off by 0.29 eV on average (53% of their mean size), and too low in 4. On the same structures the error was 0.30 eV (53%) in HSE06-D3(BJ), 0.26 eV (47%) in rev-vdW-DF2, 0.28 eV (51%) in RPBE. Of 9 differences over 0.3 eV between those cases, r²SCAN+rVV10 had the right sign in 8, and was off by 0.39 eV (72%) on average. The references are all one laboratory's, from growth that may not have reached equilibrium, and no compound was checked.", "On our structures, mostly of non-metals, VASP's single points repeated 133 of r²SCAN+rVV10's barriers to 0.008 eV on average (1% of their mean size), and 159 reaction energies to 0.012 eV (1%). A finer k-mesh moved such values by under 0.01 eV on average (under 1%), and by 0.17 eV at most.", "Segregation energies can depend more on the k-mesh than that average, where the dopant gives a carrier. A dopant can also give its carrier to the surface's own states, and its energy then needn't have levelled off by the deep reference's layer.", "Energies are electronic ones, extrapolated to no smearing, with no zero-point, thermal or entropy terms and no spin–orbit coupling. They hold for this slab and coverage, and the slab's size wasn't varied for this case."], "values": [{"quantity": "segregation energy to an adatom's place", "definition": "The neutral slab's energy with the B atom there, less that with it in the sixth atomic layer, so it's negative where the shallower site is favoured. There is one B atom to 100 Å² of the face, so neither state is the dilute bulk's. Where a layer has several such sites, the lowest counts.", "eV": {"r²SCAN+rVV10": -1.63, "HSE06-D3(BJ)": -1.76, "rev-vdW-DF2": -1.32, "RPBE": -1.41, "ωB97M-V": -1.65}, "agreement": "The slab's 4 methods with dispersion agree on the sign, and span 0.44 eV, or 27% of r²SCAN+rVV10's value. RPBE, without dispersion, has the same sign as r²SCAN+rVV10."}, {"quantity": "segregation energy to the second atomic layer", "definition": "As for the value before, at this site.", "eV": {"r²SCAN+rVV10": -0.94, "HSE06-D3(BJ)": -0.98, "rev-vdW-DF2": -0.84, "RPBE": -0.8, "ωB97M-V": -0.91}, "agreement": "The slab's 4 methods with dispersion agree on the sign, and span 0.14 eV, or 15% of r²SCAN+rVV10's value. RPBE, without dispersion, has the same sign as r²SCAN+rVV10."}, {"quantity": "segregation energy to the fourth atomic layer", "definition": "As for the value before, at this site.", "eV": {"r²SCAN+rVV10": -0.12, "HSE06-D3(BJ)": -0.14, "rev-vdW-DF2": -0.12, "RPBE": -0.12, "ωB97M-V": -0.13}, "agreement": "The slab's 4 methods with dispersion agree on the sign, and span 0.02 eV, or 17% of r²SCAN+rVV10's value. RPBE, without dispersion, has the same sign as r²SCAN+rVV10."}], "states": {"about": "All of these are r²SCAN+rVV10's, unless a key names another method. An atom's number is its place in the cell, and a bonded neighbour is any atom within about 1.3 times the sum of the covalent radii, which at a saddle can be a mere contact. A slab's gap and edges are those of the whole thin slab at its k-points, surface states and underside included, so they aren't the material's own. Those points omit Γ, so they can overstate even the slab's gap, and serve only to compare states. The dipole is the whole cell's, and is positive where its positive end is on top.", "each": [{"state": "B in an adatom's place", "formula": "Al₆₂BN₆₃H₁₈", "forms_relaxed_by_dft": 1, "bonded_neighbours_Å": {"B143": "N10 1.53, N8 1.53, N5 1.53, Al19 2.18, Al22 2.18, Al18 2.18"}, "bader_charges_e": {"B143": 2.14}, "gap_eV": {"r²SCAN+rVV10": 1.61, "HSE06-D3(BJ)": 2.25}, "band_edges_from_the_vacuum_eV": {"r²SCAN+rVV10": {"highest_filled": -4.69, "lowest_empty": -3.08}, "HSE06-D3(BJ)": {"highest_filled": -5.08, "lowest_empty": -2.83}}, "dipole_e_Å": 0.8, "positions_Å": "N5 1.93 3.35 18.88; N8 4.19 4.66 18.88; N10 1.93 5.96 18.88; Al18 3.66 2.98 18.16; Al19 0.75 4.66 18.16; Al22 3.66 6.33 18.16; B143 2.69 4.66 19.16"}, {"state": "B in the second atomic layer", "formula": "Al₆₂BN₆₃H₁₈", "forms_relaxed_by_dft": 2, "bonded_neighbours_Å": {"B18": "N4 1.48, N30 1.56, N8 1.85, N5 1.86"}, "bader_charges_e": {"B18": 2.15}, "gap_eV": {"r²SCAN+rVV10": 1.56, "HSE06-D3(BJ)": 2.17}, "band_edges_from_the_vacuum_eV": {"r²SCAN+rVV10": {"highest_filled": -4.17, "lowest_empty": -2.61}, "HSE06-D3(BJ)": {"highest_filled": -4.49, "lowest_empty": -2.32}}, "dipole_e_Å": 1.08, "positions_Å": "N4 4.34 1.79 18.55; N5 1.95 3.14 18.73; N8 4.37 4.53 18.73; B18 3.66 2.98 18.01; N30 3.58 3.12 16.46"}, {"state": "B in the fourth atomic layer", "formula": "Al₆₂BN₆₃H₁₈", "forms_relaxed_by_dft": 2, "bonded_neighbours_Å": {"B40": "N52 1.60, N28 1.69, N30 1.69, N25 1.69"}, "bader_charges_e": {"B40": 2.19}, "gap_eV": {"r²SCAN+rVV10": 1.51, "HSE06-D3(BJ)": 2.12}, "band_edges_from_the_vacuum_eV": {"r²SCAN+rVV10": {"highest_filled": -4.13, "lowest_empty": -2.62}, "HSE06-D3(BJ)": {"highest_filled": -4.46, "lowest_empty": -2.34}}, "dipole_e_Å": 1.1, "positions_Å": "N25 3.69 0.18 16.22; N28 6.07 1.55 16.22; N30 3.69 2.93 16.22; B40 4.48 1.55 15.64; N52 4.48 1.55 14.04"}, {"state": "B in the sixth atomic layer", "formula": "Al₆₂BN₆₃H₁₈", "forms_relaxed_by_dft": 2, "bonded_neighbours_Å": {"B63": "N75 1.64, N53 1.68, N51 1.68, N49 1.68"}, "bader_charges_e": {"B63": 2.18}, "gap_eV": {"r²SCAN+rVV10": 1.44, "HSE06-D3(BJ)": 2.04}, "band_edges_from_the_vacuum_eV": {"r²SCAN+rVV10": {"highest_filled": -4.04, "lowest_empty": -2.6}, "HSE06-D3(BJ)": {"highest_filled": -4.36, "lowest_empty": -2.32}}, "dipole_e_Å": 1.15, "positions_Å": "N49 1.68 0.19 13.78; N51 -0.68 1.55 13.78; N53 1.68 2.92 13.78; B63 0.90 1.55 13.19; N75 0.90 1.55 11.55"}]}, "run_times": ["r²SCAN+rVV10 relaxation in our DFT code, with the learned potential PET-MAD choosing the steps, 7 runs (144 atoms): 79 to 123 s each on 16 vCPUs (AMD EPYC).", "r²SCAN+rVV10 single point in our DFT code, with a search for lower electronic states, 7 runs (144 atoms): 71 to 297 s each on 16 vCPUs (AMD EPYC, Intel Xeon).", "rev-vdW-DF2 single point in our DFT code, with a search for lower electronic states, 4 runs (144 atoms): 54 to 204 s each on 16 vCPUs (AMD EPYC, Intel Xeon).", "RPBE single point in our DFT code, with a search for lower electronic states, 4 runs (144 atoms): 52 to 166 s each on 16 vCPUs (AMD EPYC, AMD EPYC 9755, Intel Xeon).", "HSE06-D3(BJ) single point in our DFT code, with a search for lower electronic states (144 atoms): 17 s on one H100.", "ωB97M-V single point in our DFT code, with a search for lower electronic states, 3 runs (144 atoms): 1,141 to 1,587 s each on 16 vCPUs (AMD EPYC, Intel Xeon).", "HSE06-D3(BJ) single point in our DFT code, with a search for lower electronic states, 3 runs (144 atoms): 421 to 502 s each on 16 vCPUs (AMD EPYC, Intel Xeon).", "ωB97M-V single point in our DFT code, with a search for lower electronic states (144 atoms): 40 s on one H100."]}